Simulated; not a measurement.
{"formula": "TiFe4Cu", "space_group": "F-43m", "property": "magnetic ground state among collinear orders", "method": {"name": "r²SCAN", "program": "dft", "known_error": "On metals of V to Ni other than oxides and halides in our tests, it told rightly whether a magnet has a net moment or is an antiferromagnet in 82 of 96, made strong magnets' net moments 14% too large on average, and gave moments to 13 of 22 that have no magnetic order. Its competing phases and elements may have used any of our builds. Put on one zero, their energies agreed within 0.13 meV per atom in nine of ten, but about one magnetic run in fifty ended in another state."}, "notes": ["The moments are spins alone, and a site's is that within a sphere whose radius is about 0.4 of its atom's shortest bond.", "Moments that are too large can reverse the polarisation's sign, as they do in iron.", "r²SCAN puts the magnetic metals Cr, Fe and Co too low in energy beside many of their compounds, so one that has been made can seem unstable, most of all where that element is among its competing phases.", "In our tests r²SCAN made most magnetic metals' net moments too large, a few by over half. A weak moment can be several times too large, and even a large one may not be real."], "caution": "Some of these results are doubtful; see the notes after them.", "structure": {"cell": {"a": 6.745}, "sites": [["Ti", "4a", 0, 0, 0], ["Fe", "16e", 0.6257, 0.6257, 0.6257], ["Cu", "4c", 0.25, 0.25, 0.25]], "relaxed_in": "r²SCAN", "starting_structure": "a calculated one from the Alexandria database"}, "values": {"magnetic_order": "ferrimagnetic", "kind_of_order_is_decided_in_this_method": true, "net_moment_μB_per_formula_unit": 8.66, "magnetisation_T": 1.32, "site_moments_μB": {"Ti": -1.11, "Fe": 2.6, "Cu": 0.06}, "spin_polarisation_at_fermi_level_percent": -72, "list_of_orders": [{"order": "the ground state's order (spins opposed in none of the Fe–Fe pairs at 2.37 Å, none at 2.40 Å and all of the Fe–Ti pairs at 2.79 Å)", "energy_meV_per_magnetic_atom": 0}, {"order": "spins opposed in none of the Fe–Fe pairs at 2.37 Å, half at 2.40 Å and 3/4 of the Fe–Ti pairs at 2.79 Å (0.4 μB on Ti)", "energy_meV_per_magnetic_atom": 105}, {"order": "spins opposed in none of the Fe–Fe pairs at 2.37 Å and 2/3 at 2.40 Å (no moment on Ti)", "energy_meV_per_magnetic_atom": 151}]}, "ground_state": {"method": "r²SCAN", "program": "dft", "energy_above_hull_meV_per_atom": 146}, "notes_on_the_results": {"notes": ["By their coarse meshes of k-points, the list's energies can be several meV off.", "The polarisation is averaged over about 0.1 eV, and is negative since it favours the minority spin.", "This is the lowest state found from 12 collinear starts. The list's distances and energies, per Fe, are from rougher runs with fewer k-points, on the structure relaxed from parallel spins. Some spins of a parallel start turned over by themselves, so there is no relaxed parallel state to compare with. The list leaves out further states, from +191 up."]}}